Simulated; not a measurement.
{"formula": "BiNiSe", "space_group": "Pmn2_1", "property": "plasma frequency and Fermi velocity", "method": {"name": "r²SCAN", "program": "The DFT code and BoltzTraP2 26.3.1", "known_error": "In our tests on 28 metals, its plasma frequencies missed the measured ones by 13% in the median and were mostly too high, most of all in the magnets Fe and FeSn, at 1.7 and 2.6 times the measured."}, "notes": ["BoltzTraP2 interpolated the bands from 693 irreducible k-points. The sums over the Fermi surface are at 300 K, without spin–orbit coupling. The plasma frequency is Drude's, unscreened. All electrons are taken to have one mean free path λ, which isn't calculated. Correlations that make electrons heavier are left out.", "These are the figures of the magnetic order that is given, and can change much with that order."], "caution": "The crystal's structure or ground state is in some doubt; see the notes after the results.", "values": {"plasma_frequency_eV": 3.52, "rms_fermi_velocity_1e5_m_per_s": 4.57, "resistivity_times_mean_free_path_1e-16_ohm_m2": 19.3, "lowest_plasma_frequency_eV": 2.99, "highest_plasma_frequency_eV": 3.78, "resistivity_times_mean_free_path_along_best_axis_1e-16_ohm_m2": 17.3, "resistivity_times_mean_free_path_along_worst_axis_1e-16_ohm_m2": 24.3, "spin_polarisation_of_current_percent": 6}, "structure": {"cell": {"a": 3.873, "b": 5.162, "c": 6.243}, "sites": [["Bi", "2a", 0, 0.0262, 0], ["Ni", "2a", 0, 0.2863, 0.3665], ["Se", "2a", 0, 0.4644, 0.7282]], "relaxed_in": "r²SCAN", "starting_structure": "a calculated one from the Alexandria database"}, "ground_state": {"method": "r²SCAN", "program": "dft", "energy_above_hull_meV_per_atom": 12, "magnetic_order": "ferromagnetic"}, "notes_on_the_results": {"notes": ["The plasma frequency is 3.78 eV along a, 3.75 along c and 2.99 along b, with a root mean square of 3.52.", "The resistivity times λ is 17.3 × 10⁻¹⁶ Ω m² along a, 17.8 along c and 24.3 along b, with a harmonic mean of 19.3.", "The mean plasma frequency is 2.57 eV for the majority spin and 2.42 eV for the minority spin, which add in squares. In these sums the two spins have 0.20 and 0.27 states per eV and atom, with root-mean-square velocities of 5.11 and 4.13 × 10⁵ m/s. With one relaxation time, the current's spin polarisation is 6%, in favour of the majority spin.", "The remaining notes are on the crystal's structure and ground state.", "DFT often gives a metal weak moments that the real one lacks, so this one's may not be real."]}, "run_times": {"this_property": ["r²SCAN single point with band energies, 5 runs (6 atoms, 704 k-points, spin-polarised): from 24 s (bands at 320 k-points) to 39 s (bands at 287 k-points) on 16 vCPUs, summing to 2.4 min.", "BoltzTraP2, band interpolation and Boltzmann transport, 3 runs (6 atoms): from 6 s (7 bands, 112 irreducible k-points) to 8 s (8 bands, 693 irreducible k-points) on 4 vCPUs (AMD EPYC), summing to 21 s.", "Together these used 40 vCPU-minutes."]}}